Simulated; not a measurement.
{"formula": "Li3NbO4", "space_group": "I-43m", "property": "point defect", "of": {"defect": "C on O's site", "site": ["O", "8c", 0.1134, 0.1134, 0.1134]}, "method": {"name": "r²SCAN supercell at one k-point, searched from several starting structures in PBEsol, corrected for its size, and set against HSE06's band edges", "program": "VASP 6.6.1, with our DFT code for the band edges and the permittivity, and pydefect 0.10.1 for the correction", "known_error": "Twenty-four acceptors' levels were 0.26 eV from measured ones on average, and mostly too deep; formation energies were 0.5 eV off for Schottky and Frenkel pairs, nearly all in halides, and a like calculation of neutral oxygen vacancies was 0.8 eV off."}, "notes": ["The remaining notes are on the crystal's structure and ground state.", "In a wide-gap oxide of Ti, V, Nb, Ta, Mo or W, the gap in r²SCAN is typically 0 to 15% below the measured edge of absorption, by our tests."], "caution": "Some of these results are doubtful; see the notes after them.", "structure": {"cell": {"a": 8.397}, "sites": [["Li", "24g", 0.1211, 0.1211, 0.3937], ["Nb", "8c", 0.3594, 0.3594, 0.3594], ["O", "8c", 0.1134, 0.1134, 0.1134], ["O", "24g", 0.123, 0.123, 0.6372]], "relaxed_in": "r²SCAN", "starting_structure": "a measured one from the Crystallography Open Database"}, "values": {"stable_charges": null, "transition_levels": null, "formation_energy_with_fermi_level_at_valence_band_top_eV": null, "formation_energy_with_fermi_level_in_mid_gap_eV": null}, "ground_state": {"method": "r²SCAN", "program": "our DFT code", "energy_above_hull_meV_per_atom": 0, "magnetic_order": "none"}, "notes_on_the_results": {"notes": ["Charges from +4 to −2 were calculated, in a supercell of 128 atoms whose images lie 11.9 Å apart. There, at one mean-value k-point, away from Γ, VASP relaxed 106 defect structures with PBEsol, and then, with r²SCAN, the best at each charge that the defect held. A relaxation stops, often at its first step in the second functional, once it is predicted to gain under 4 meV more in the first or 8 meV in the second, and that gain is counted. One that runs out of steps may have up to 50 meV left. The size correction (after Kumagai and Oba) uses a static permittivity of 17.3. Each of two sites of O had its own search through the charges. The numbers here are for the site O1, on which the defect costs least in PBEsol at a charge of −2.", "The band edges are HSE06's, by our DFT code, 5.5 eV apart. Aligned by the mean electrostatic potential, HSE06's valence-band top lies 0.73 eV below r²SCAN's, and its conduction-band bottom 0.32 eV above r²SCAN's, whose gap is 4.47 eV with the supercell's settings. Unless it is said below, a deep level stays put while those edges move, so its depth changes by that edge's shift.", "The defect's levels aren't settled, since at a charge of +4 a run didn't finish or didn't settle.", "The study goes on without counting those runs of the defect, so none of the numbers below is settled. As the Fermi level rises through the gap, the defect's charge goes from +4 to +2, then −1, then −2. (+4/+2) lies 2.79 eV above the valence-band top and 2.73 eV below the conduction-band bottom. It takes more than one electron at once, but there the charge +3 lies 0.04 eV higher, so near that a negative U isn't shown. (+2/−1) lies 2.92 eV above the valence-band top and 2.59 eV below the conduction-band bottom. It takes more than one electron at once (negative U), and there the charge +1 lies 0.23 eV higher and 0 lies 0.14 eV higher. (−1/−2) lies 3.04 eV above the valence-band top and 2.47 eV below the conduction-band bottom.", "At a charge of −2, it has 3 Nb at 2.08 Å and 3 Li at 2.26 Å, where O had 3 Nb at 2.16 Å and 3 Li at 2.36 Å. At a charge of −1, with one unpaired electron and 51% of the atoms' spin on one C, it has 3 Nb at 2.14 Å and 3 Li at 2.33 Å, where O had 3 Nb at 2.16 Å and 3 Li at 2.36 Å. At a charge of +2, it has 2 O at 1.42 to 1.49 Å, 2 Nb at 2.02 to 2.16 Å and 1 Li at 2.43 Å, where O had 3 Nb at 2.16 Å and 3 Li at 2.36 Å (of which 2 Li are now 3.39 to 3.67 Å away and 1 Nb is now 3.08 Å away), and lies 1.3 Å off the site, and one Nb atom has moved 0.7 Å off its site. At a charge of +4, it has 2 O at 1.30 Å, 2 Li at 2.16 to 2.40 Å and 1 Nb at 2.29 Å, where O had 3 Nb at 2.16 Å and 3 Li at 2.36 Å (of which 1 Li is now 3.59 Å away and 2 Nb are now 3.49 to 4.02 Å away), and lies 1.8 Å off the site, and one Li atom has moved 0.8 Å away from the defect's site.", "Formation energy, not settled: 4.30 eV with the Fermi level in mid-gap (−6.72 eV at the valence-band top and −0.37 eV at the conduction-band bottom), under the conditions of growth that favour the defect most, with chemical potentials, counted from the elements at 0 K, of 0.00 eV for C and −4.18 eV for O, in equilibrium with elemental C, solid Li₈Nb₂O₉ from the Materials Project and solid Nb₆C₅ from the Materials Project. Where the energy is below zero, the defect would form until it had moved the Fermi level.", "At a charge of +3 the defect can capture an electron from the conduction-band bottom, which frees 2.77 eV. Its luminescence isn't settled, since its levels aren't, so these numbers are only for information. The atoms then rearrange, by 13.0 amu^½ Å in mass-weighted distance, and give 1.60 eV to phonons, so the emission peaks at 1.17 eV. Of that relaxation, 0.41 eV is the correction for the cell's size, mostly for the ions' polarisation beyond it. The motion and its forces are only those within the cell. An atom moves by 1.5 Å or more, so that distance is too long if a like site lies nearer. By the forces that set off that motion, the phonons' mean energy is 51 meV, and so the Huang–Rhys factor is 31. That makes the band 0.67 eV wide at half its height in the cold, and 0.77 eV at 300 K. The two states' parabolas cross 0.21 eV up, which is the classical barrier to capture without light. Any error in HSE06's gap passes into these energies. This capture is at the level (+3/+2), 2.75 eV above the valence-band top and 2.77 eV below the conduction-band bottom. That isn't among the levels above, since the state at a charge of +3 misses being stable by 0.04 eV where it comes nearest. In that state, with one unpaired electron and 61% of the atoms' spin on one C and one Nb, it has 2 O at 1.40 Å, 2 Li at 1.99 to 2.40 Å and 1 Nb at 2.20 Å, where O had 3 Nb at 2.16 Å and 3 Li at 2.36 Å (of which 1 Li is now 3.40 Å away and 2 Nb are now 3.22 to 3.88 Å away), and lies 1.7 Å off the site, and one Li atom has moved 0.7 Å away from the defect's site.", "At a charge of +4 at least one starting structure didn't settle, or rearranged the whole cell, and is left out. The spin isn't settled, since with two unpaired electrons the charge of +2 lies only about 0.07 eV higher than with none.", "The levels on the other site are only for information, and are from r²SCAN's energies, counted from HSE06's valence-band top. On O2 it costs 0.65 eV less in mid-gap, and has (+4/+3) at 2.99 eV; (+3/+2) at 3.03 eV; (+2/+1) at 3.03 eV; (+1/0) at 3.32 eV; (0/−1) at 3.34 eV; (−1/−2) at 4.09 eV.", "No charge more positive than +4 was calculated, though it may reach one, so a level may be missing, and the formation energy too high. Each charge's spin was chosen at a k-point that splits degenerate levels, and in PBEsol unless another came close there, so a higher one may be the true one. Only the nearest neighbours are listed, so longer bonds may be left out. An element's sites are numbered in the order in which the structure lists them."]}, "run_times": {"this_property": ["Our DFT code, r²SCAN single point (32 atoms, 32 k-points): 11 s on 4 vCPUs (AMD EPYC).", "Our DFT code, HSE06 single point with band energies (32 atoms, 3×3×3 k-mesh, bands at 3 k-points): 59 s on 16 vCPUs (AMD EPYC).", "Our DFT code, r²SCAN single point with band energies (32 atoms, 4×4×4 k-mesh, bands at 4 k-points): 7 s on 4 vCPUs (AMD EPYC).", "Our DFT code, r²SCAN DFPT Γ-point phonons, permittivity and Born charges with their ground state (32 atoms, 32 k-points, further k-points of its own for the field's response): 29 s on 16 vCPUs (AMD EPYC).", "pydefect, finite-size charge corrections, 97 runs: 2 to 3 s each on 4 vCPUs (AMD EPYC), summing to 3.7 min.", "Its runs, timed or not, include those on the perfect crystal, and any on an element, but not those behind its hull of competing phases."]}}